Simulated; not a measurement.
{"formula": "Zr3O3N2", "space_group": "Cm", "property": "point defect", "of": {"defect": "Al on Zr's site", "site": ["Zr", "2a", 0.7173, 0, 0.8711]}, "method": {"name": "DD-RSH-CAM supercell at one k-point, with the atoms held where r²SCAN left them after a search in PBEsol, and corrected for its size", "program": "VASP 6.6.1, with our DFT code for the band gap and the permittivities, and pydefect 0.10.1 for the correction", "known_error": "Four deep acceptors' levels were 0.4 to 1.2 eV deeper than measured."}, "notes": ["VASP then ran DD-RSH-CAM on three of the defect's structures and on the perfect cell, with the atoms held. Those are the states that were stable in r²SCAN or might become so, and the hybrid hasn't tested any other charge. The valence-band top is the perfect cell's highest level, moved by r²SCAN's step from its k-point to the true top, and the gap of 4.6 eV is DD-RSH-CAM's by our DFT code. DD-RSH-CAM's share of exact exchange falls from 100% at short range to 18% at long range, which is the inverse of the crystal's electronic permittivity, and is half way between at 0.4 Å. Where a band edge is made of d levels whose shell isn't full, DD-RSH-CAM's gap can be far too wide: by 1 to 3 eV in the monoxides from MnO to NiO (Liu et al., 2020, J. Phys.: Condens. Matter 32, 015502). In our tests it is 0.7 eV too wide in TiO₂, whose shell is empty, and in LiCoO₂, whose cobalt has no moment, it is 6.5 eV where HSE06 gives 4.2.", "Only the nearest neighbours are listed, so longer bonds may be left out.", "The remaining notes are on the crystal's structure and ground state.", "The gap in r²SCAN is typically 20 to 30% too narrow, by our tests."], "caution": "Some of these results are doubtful; see the notes after them.", "values": {"host_band_gap_eV": 4.59, "stable_charges": [0, -1], "further_charges_may_be_stable": true, "transition_levels": [{"charges": "0/-1", "above_valence_band_eV": 0.97, "below_conduction_band_eV": 3.62}]}, "structure": {"cell": {"a": 10.599, "b": 4.053, "c": 10.655, "beta": 90.39}, "sites": [["Zr", "2a", 0, 0, 0], ["Zr", "2a", 0.0025, 0, 0.3707], ["Zr", "2a", 0.0473, 0, 0.6823], ["Zr", "2a", 0.665, 0, 0.1903], ["Zr", "2a", 0.7147, 0, 0.4939], ["Zr", "2a", 0.7173, 0, 0.8711], ["O", "2a", 0.5504, 0, 0.0058], ["O", "2a", 0.6104, 0, 0.6866], ["O", "2a", 0.8093, 0, 0.046], ["O", "2a", 0.8124, 0, 0.3187], ["O", "2a", 0.8975, 0, 0.8155], ["O", "2a", 0.9018, 0, 0.5503], ["N", "2a", 0.0934, 0, 0.1785], ["N", "2a", 0.1531, 0, 0.8607], ["N", "2a", 0.1578, 0, 0.516], ["N", "2a", 0.5596, 0, 0.3595]], "relaxed_in": "r²SCAN", "starting_structure": "a calculated one from the Materials Project"}, "ground_state": {"method": "r²SCAN", "program": "our DFT code", "energy_above_hull_meV_per_atom": 3, "magnetic_order": "none"}, "notes_on_the_results": {"notes": ["Charges from +1 to −1 were calculated, in a supercell of 80 atoms whose images lie 10.6 Å apart. There, at one mean-value k-point, away from Γ, VASP relaxed twelve defect structures with PBEsol, and then, with r²SCAN, the best at each charge that the defect held. A relaxation stops, often at its first step in the second functional, once it is predicted to gain under 4 meV more in the first or 8 meV in the second, and that gain is counted. One that runs out of steps may have up to 50 meV left. The size correction (after Kumagai and Oba) uses a static permittivity of 13 to 25 by axis. Of three sites it is on the one that is lowest at a charge of −1, by 0.20 and 0.51 eV in PBEsol. Its other charges were started only there, and on another site its levels may differ. Of the six sites that Zr has, only three were calculated.", "As the Fermi level rises through the gap, the defect's charge goes from 0 to −1. (0/−1) lies 0.97 eV above the valence-band top and 3.62 eV below the conduction-band bottom. No positive state was found to be stable in the gap (but no starting structure put a second hole into the first one's distortion).", "Counting from the valence-band top, the study from r²SCAN's energies, in HSE06's gap of 3.9 eV, has (0/−1) at 0.45 eV. That puts (0/−1) 3.43 eV below HSE06's conduction-band bottom. That study's energy at a charge of 0 isn't plain r²SCAN's, whose self-interaction tends to spread a carrier. The trapped hole's energy is taken from its orbital, as calculated in the same structure without that carrier.", "At a charge of −1, it has 2 O at 1.84 to 1.88 Å and 2 N at 2.02 Å, where Zr had 4 O at 2.00 to 2.28 Å and 2 N at 2.14 Å (of which 2 O are now 2.50 to 2.54 Å away). At a charge of 0, with one unpaired electron and 74% of the atoms' spin on one N, it has 2 O at 1.82 to 1.86 Å and 2 N at 1.95 to 2.01 Å, where Zr had 4 O at 2.00 to 2.28 Å and 2 N at 2.14 Å (of which 2 O are now 2.52 to 2.61 Å away).", "At a charge of +1, DD-RSH-CAM leaves a force of 0.9 eV/Å, net of any in the perfect cell, on an atom of a localised state that misses being stable by 0.22 eV, so that state might gain up to some tenths of an eV by relaxing. With self-interaction taken out, the study in r²SCAN traps a hole 0.45 eV from the valence-band top, at a charge of 0. Methods can differ by half an eV or more on such a carrier, even on one structure."]}, "run_times": {"this_property": ["Our DFT code, r²SCAN DFPT permittivity and Born charges with their ground state (16 atoms, 48 k-points, further k-points of its own for the field's response): 18 s on 16 vCPUs (AMD EPYC).", "Our DFT code, RPA@r²SCAN dielectric matrix at one q-point with its ground state (16 atoms, 3 k-points, 955 empty bands, 150 eV screening cutoff): 29 s on 16 vCPUs (AMD EPYC).", "Our DFT code, DD-RSH-CAM single point (16 atoms, 24 k-points): 56 s on 16 vCPUs (AMD EPYC).", "Our DFT code, DD-RSH-CAM's screened stand-in single point with band energies (16 atoms, 24 k-points, bands at 4 k-points): 1.8 min on 16 vCPUs (AMD EPYC).", "Our DFT code, r²SCAN single point (16 atoms, 48 k-points): 8 s on 4 vCPUs (AMD EPYC).", "Our DFT code, HSE06 single point with band energies (16 atoms, 24 k-points, bands at 4 k-points): 72 s on 16 vCPUs (AMD EPYC).", "Our DFT code, r²SCAN single point with band energies (16 atoms, 98 k-points, bands at 4 k-points): 15 s on 4 vCPUs (AMD EPYC).", "Our DFT code, r²SCAN DFPT Γ-point phonons, permittivity and Born charges with their ground state (16 atoms, 48 k-points, further k-points of its own for the field's response): 48 s on 16 vCPUs (AMD EPYC).", "pydefect, finite-size charge corrections, 23 runs: 2 to 4 s each on 4 vCPUs (AMD EPYC), summing to 66 s.", "Its runs, timed or not, include those on the perfect crystal, and the semilocal search for the defect's structures."]}}